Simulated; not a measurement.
{"formula": "ScTc2O8Cl", "space_group": "P-3m1", "property": "Bader charges", "method": {"name": "r²SCAN, with Bader's analysis of the density", "program": "our DFT code", "known_error": "In our tests on over 100 crystals, our DFT code's and VASP's mean charges of an element differed by 0.01 e in the median, and by about 0.3 e at most, in perchlorates, where our DFT code's match a calculation with all the electrons."}, "notes": ["Sites are numbered by element in the order of the structure's list, and are given only where an element's atoms differ by 0.05 e or more.", "A Bader charge is not an oxidation state: in a salt it's usually smaller, and in an alloy it also counts how the atoms share the space.", "Our own script averages the atoms' charges, and gives any maximum of the density on a bond between two like atoms of a non-metal or metalloid to those atoms.", "The remaining notes are on the crystal's structure and ground state.", "The gap in r²SCAN is typically 20 to 30% too narrow, by our tests."], "values": {"mean_charges_e": {"Sc": 2.22, "Tc": 2.65, "O": -0.86, "Cl": -0.63}, "charges_of_unlike_sites_e": {"O1": -0.75, "O2": -0.9}, "mean_basin_volumes_Å3": {"Sc": 9.1, "Tc": 11.2, "O": 16.6, "Cl": 28.2}}, "structure": {"cell": {"a": 6.462, "c": 5.312}, "sites": [["Sc", "1a", 0, 0, 0], ["Tc", "2d", "1/3", "2/3", 0.2421], ["O", "2d", "1/3", "2/3", 0.5598], ["O", "6i", 0.1884, 0.8116, 0.1361], ["Cl", "1b", 0, 0, 0.5]], "relaxed_in": "r²SCAN", "starting_structure": "a calculated one from the Alexandria database"}, "ground_state": {"method": "r²SCAN", "program": "our DFT code", "energy_above_hull_meV_per_atom": 9, "magnetic_order": "none"}, "run_times": {"this_property": ["Our DFT code, r²SCAN single point with Bader charges (12 atoms, 243 k-points): 25 s on 4 vCPUs (Intel Xeon)."]}}